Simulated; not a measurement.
{"series": "On surfaces of HfF₄, a metal atom takes 1 Br in exchange for the surface's halide", "what_changes": "the face or the site", "about": "These values are gathered from the members' own records, and the series may have further members that aren't given here. A pair of members is compared in the methods that have both. The methods disagree on it if two put it in opposite orders, each by more than any stated margin, and it's otherwise too close to tell if one is within that margin. Signs are counted likewise. A percentage is null where the mean size is within the margin. Agreement between methods doesn't show that they're right.", "quantities": [{"quantity": "the energy to take up the last ligand from its acid, in eV", "methods_and_checks": ["A model of a step in thermal atomic layer etching. Materials and reagents are varied systematically, so this pair needn't be a known or workable etch. Each value is the energy of its equation's right side less the left, so a large positive one is a very unfavourable step. What isn't in square brackets is a gas. Each gas is the one written molecule, though some would condense or form dimers, as those of Al and Ga do strongly. Plane-wave PAW DFT, with no zero-point terms. Learned potentials proposed the structures, r²SCAN+rVV10 converged them, and any other method is a single point on those. RPBE has no dispersion term, so can put a state that dispersion binds, as it does a large adsorbed molecule, far too high. This sort missed our check against the temperatures at which chlorosilanes and TiCl₄ begin to etch fluoride powders, which tests only an order. Over 17 cases, the energy of an atom's whole removal from one flat face in r²SCAN+rVV10 put 28 of 38 like pairs (74%) in the measured order, where the mark was 75% and chance gives 50%. Those cases rest on seven slabs, and no other ligand or sort of surface was tested. With two or more ligands on the atom, one search alone can miss a far lower form. "], "members": [{"member": "HfF₄(100)", "note": "[surface] + HBr → [Hf with 1 Br] + HF.", "r²SCAN+rVV10": 0.24, "HSE06-D3(BJ)": 0.12, "rev-vdW-DF2": 0.27, "RPBE": 0.4, "ωB97M-V": 0.23}, {"member": "HfF₄(100) with one added HfF₄ unit", "note": "[surface] + HBr → [Hf with 1 Br] + HF. It starts from a rebuilt surface, 0.09 eV below the prepared one in r²SCAN+rVV10, in which the Hf atom has 6 F as neighbours. HSE06-D3(BJ), rev-vdW-DF2 and above all RPBE put the prepared surface below the rebuilt one, which shifts their values wherever only one side is rebuilt.", "r²SCAN+rVV10": 0.23, "HSE06-D3(BJ)": 0.12, "rev-vdW-DF2": 0.26, "ωB97M-V": 0.23}, {"member": "amorphous HfF₄", "note": "[surface] + HBr → [Hf with 1 Br] + HF. Its own record lists a doubt.", "r²SCAN+rVV10": 0.17, "HSE06-D3(BJ)": 0.06, "rev-vdW-DF2": 0.22, "ωB97M-V": 0.17}]}, {"quantity": "the energy for the atom to leave with its ligands, in eV", "methods_and_checks": ["A model of a step in thermal atomic layer etching. Materials and reagents are varied systematically, so this pair needn't be a known or workable etch. Each value is the energy of its equation's right side less the left, so a large positive one is a very unfavourable step. What isn't in square brackets is a gas. Each gas is the one written molecule, though some would condense or form dimers, as those of Al and Ga do strongly. Plane-wave PAW DFT, with no zero-point terms. Learned potentials proposed the structures, r²SCAN+rVV10 converged them, and any other method is a single point on those. RPBE has no dispersion term, so can put a state that dispersion binds, as it does a large adsorbed molecule, far too high. This sort missed our check against the temperatures at which chlorosilanes and TiCl₄ begin to etch fluoride powders, which tests only an order. Over 17 cases, the energy of an atom's whole removal from one flat face in r²SCAN+rVV10 put 28 of 38 like pairs (74%) in the measured order, where the mark was 75% and chance gives 50%. Those cases rest on seven slabs, and no other ligand or sort of surface was tested. With two or more ligands on the atom, one search alone can miss a far lower form. "], "members": [{"member": "HfF₄(100)", "note": "[Hf with 1 Br] → [vacancy] + HfF₃Br.", "r²SCAN+rVV10": 3.58, "HSE06-D3(BJ)": 3.21, "rev-vdW-DF2": 2.64, "RPBE": 0.62, "ωB97M-V": 3.63}, {"member": "HfF₄(100) with one added HfF₄ unit", "note": "[Hf with 1 Br] → [vacancy] + HfF₃Br. It starts from a rebuilt surface, 0.09 eV below the prepared one in r²SCAN+rVV10, in which the Hf atom has 6 F as neighbours. HSE06-D3(BJ), rev-vdW-DF2 and above all RPBE put the prepared surface below the rebuilt one, which shifts their values wherever only one side is rebuilt.", "r²SCAN+rVV10": 2.16, "HSE06-D3(BJ)": 1.59, "rev-vdW-DF2": 1.22, "ωB97M-V": 2.21}, {"member": "amorphous HfF₄", "note": "[Hf with 1 Br] → [vacancy] + HfF₃Br. Its own record lists a doubt.", "r²SCAN+rVV10": 3.0, "HSE06-D3(BJ)": 2.77, "rev-vdW-DF2": 2.22, "ωB97M-V": 3.06}]}, {"quantity": "the energy of the whole removal from this site, in eV", "methods_and_checks": ["A model of a step in thermal atomic layer etching. Materials and reagents are varied systematically, so this pair needn't be a known or workable etch. Each value is the energy of its equation's right side less the left, so a large positive one is a very unfavourable step. What isn't in square brackets is a gas. Each gas is the one written molecule, though some would condense or form dimers, as those of Al and Ga do strongly. Plane-wave PAW DFT, with no zero-point terms. Learned potentials proposed the structures, r²SCAN+rVV10 converged them, and any other method is a single point on those. RPBE has no dispersion term, so can put a state that dispersion binds, as it does a large adsorbed molecule, far too high. This sort missed our check against the temperatures at which chlorosilanes and TiCl₄ begin to etch fluoride powders, which tests only an order. Over 17 cases, the energy of an atom's whole removal from one flat face in r²SCAN+rVV10 put 28 of 38 like pairs (74%) in the measured order, where the mark was 75% and chance gives 50%. Those cases rest on seven slabs, and no other ligand or sort of surface was tested. With two or more ligands on the atom, one search alone can miss a far lower form. "], "members": [{"member": "HfF₄(100)", "note": "[surface] + HBr → [vacancy] + HfF₃Br + HF.", "r²SCAN+rVV10": 3.82, "HSE06-D3(BJ)": 3.33, "rev-vdW-DF2": 2.91, "RPBE": 1.02, "ωB97M-V": 3.86}, {"member": "HfF₄(100) with one added HfF₄ unit", "note": "[surface] + HBr → [vacancy] + HfF₃Br + HF. It starts from a rebuilt surface, 0.09 eV below the prepared one in r²SCAN+rVV10, in which the Hf atom has 6 F as neighbours. HSE06-D3(BJ), rev-vdW-DF2 and above all RPBE put the prepared surface below the rebuilt one, which shifts their values wherever only one side is rebuilt.", "r²SCAN+rVV10": 2.39, "HSE06-D3(BJ)": 1.71, "rev-vdW-DF2": 1.48, "ωB97M-V": 2.44}, {"member": "amorphous HfF₄", "note": "[surface] + HBr → [vacancy] + HfF₃Br + HF. Its own record lists a doubt.", "r²SCAN+rVV10": 3.17, "HSE06-D3(BJ)": 2.83, "rev-vdW-DF2": 2.44, "ωB97M-V": 3.23}]}, {"quantity": "the energy to take up the last ligand from another reagent, in eV", "methods_and_checks": ["A model of a step in thermal atomic layer etching. Materials and reagents are varied systematically, so this pair needn't be a known or workable etch. Each value is the energy of its equation's right side less the left, so a large positive one is a very unfavourable step. What isn't in square brackets is a gas. Each gas is the one written molecule, though some would condense or form dimers, as those of Al and Ga do strongly. Plane-wave PAW DFT, with no zero-point terms. Learned potentials proposed the structures, r²SCAN+rVV10 converged them, and any other method is a single point on those. RPBE has no dispersion term, so can put a state that dispersion binds, as it does a large adsorbed molecule, far too high. This sort missed our check against the temperatures at which chlorosilanes and TiCl₄ begin to etch fluoride powders, which tests only an order. Over 17 cases, the energy of an atom's whole removal from one flat face in r²SCAN+rVV10 put 28 of 38 like pairs (74%) in the measured order, where the mark was 75% and chance gives 50%. Those cases rest on seven slabs, and no other ligand or sort of surface was tested. With two or more ligands on the atom, one search alone can miss a far lower form. "], "members": [{"member": "HfF₄(100)", "note": "[surface] + SiBr₄ → [Hf with 1 Br] + SiFBr₃.", "HSE06-D3(BJ)": -0.28, "rev-vdW-DF2": -0.21, "RPBE": -0.06, "ωB97M-V": -0.3}, {"member": "HfF₄(100) with one added HfF₄ unit", "note": "[surface] + SiBr₄ → [Hf with 1 Br] + SiFBr₃. It starts from a rebuilt surface, 0.09 eV below the prepared one in r²SCAN+rVV10, in which the Hf atom has 6 F as neighbours. HSE06-D3(BJ), rev-vdW-DF2 and above all RPBE put the prepared surface below the rebuilt one, which shifts their values wherever only one side is rebuilt.", "r²SCAN+rVV10": -0.32, "HSE06-D3(BJ)": -0.28, "rev-vdW-DF2": -0.22, "ωB97M-V": -0.3}, {"member": "amorphous HfF₄", "note": "[surface] + SiBr₄ → [Hf with 1 Br] + SiFBr₃. Its own record lists a doubt.", "HSE06-D3(BJ)": -0.34, "rev-vdW-DF2": -0.26, "RPBE": -0.08, "ωB97M-V": -0.37}]}, {"quantity": "the energy of the whole removal from this site by that reagent, in eV", "methods_and_checks": ["A model of a step in thermal atomic layer etching. Materials and reagents are varied systematically, so this pair needn't be a known or workable etch. Each value is the energy of its equation's right side less the left, so a large positive one is a very unfavourable step. What isn't in square brackets is a gas. Each gas is the one written molecule, though some would condense or form dimers, as those of Al and Ga do strongly. Plane-wave PAW DFT, with no zero-point terms. Learned potentials proposed the structures, r²SCAN+rVV10 converged them, and any other method is a single point on those. RPBE has no dispersion term, so can put a state that dispersion binds, as it does a large adsorbed molecule, far too high. This sort missed our check against the temperatures at which chlorosilanes and TiCl₄ begin to etch fluoride powders, which tests only an order. Over 17 cases, the energy of an atom's whole removal from one flat face in r²SCAN+rVV10 put 28 of 38 like pairs (74%) in the measured order, where the mark was 75% and chance gives 50%. Those cases rest on seven slabs, and no other ligand or sort of surface was tested. With two or more ligands on the atom, one search alone can miss a far lower form. "], "members": [{"member": "HfF₄(100)", "note": "[surface] + SiBr₄ → [vacancy] + HfF₃Br + SiFBr₃.", "r²SCAN+rVV10": 3.27, "HSE06-D3(BJ)": 2.93, "rev-vdW-DF2": 2.43, "RPBE": 0.56, "ωB97M-V": 3.33}, {"member": "HfF₄(100) with one added HfF₄ unit", "note": "[surface] + SiBr₄ → [vacancy] + HfF₃Br + SiFBr₃. It starts from a rebuilt surface, 0.09 eV below the prepared one in r²SCAN+rVV10, in which the Hf atom has 6 F as neighbours. HSE06-D3(BJ), rev-vdW-DF2 and above all RPBE put the prepared surface below the rebuilt one, which shifts their values wherever only one side is rebuilt.", "r²SCAN+rVV10": 1.84, "HSE06-D3(BJ)": 1.31, "rev-vdW-DF2": 1.0, "ωB97M-V": 1.91}, {"member": "amorphous HfF₄", "note": "[surface] + SiBr₄ → [vacancy] + HfF₃Br + SiFBr₃. Its own record lists a doubt.", "r²SCAN+rVV10": 2.62, "HSE06-D3(BJ)": 2.43, "rev-vdW-DF2": 1.96, "ωB97M-V": 2.69}]}]}